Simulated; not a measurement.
{"formula": "BaSrZn3", "space_group": "Cmcm", "property": "optical response and colour of a metal", "method": {"name": "r²SCAN+rVV10", "program": "dft", "known_error": "In our tests on 21 metals, its reflectance near 633 nm missed the measured one by 4 percentage points in the median, but by 19 to 28 in copper, TiN and AuAl₂, and in an earlier test by 38 in VN."}, "notes": ["The spectrum is that of independent particles, without local fields or spin–orbit coupling. The free electrons' damping isn't calculated, but taken as 0.1 eV. The transitions between bands are smeared by 0.1 eV, and their lifetimes, which would smooth peaks and dips, are left out.", "A reflectance is a flat surface's at normal incidence, and the colour is that of its mirror reflection in daylight. They and ε are means over polarisations. The film is free-standing and has that mean ε, and the sunlight is AM1.5G. The sphere is far smaller than the wavelength, and a value for a range is a mean over photon energy.", "Local fields would change ε most for light polarised perpendicular to its layers.", "The lowest plasmon is taken as the first energy at which ε₁ rises through zero with an ε₂ under 2, or under 5 if that zero is sharp. The strongest peak of energy loss can lie far higher. Over 8 eV ε₁ often grazes zero, so the plasmon can be many eV wide, and another zero could have counted. Its energy hasn't been tested against measurement."], "values": {"unscreened_plasma_energy_of_free_electrons_eV": 3.61, "least_unscreened_plasma_energy_over_polarisations_eV": 2.49, "polarisation_of_plasmon_and_onset": "along c", "lowest_plasmon_eV": 9.64, "interband_onset_eV": null, "reflectance_percent": {"450 nm": 57, "550 nm": 68, "633 nm": 71, "650 nm": 72}, "permittivity_at_633_nm": {"ε1": -11, "ε2": 8.8}, "interband_ε2": {"0.5 eV": 77, "0.75 eV": 44, "1 eV": 30, "1.25 eV": 25, "1.5 eV": 18, "2 eV": 8.1, "3 eV": 3.6, "5 eV": 3.2}, "plasmonic_quality_−ε1/ε2_at_633_nm": 1.3, "colour_CIELAB": {"L*": 86, "a*": -1, "b*": 9, "C*": 10}, "sunlight_absorbed_by_an_opaque_piece_percent": 32, "daylight_through_a_10_nm_film_percent": 47, "width_of_hyperbolic_range_eV": 0.0, "absorption_of_a_small_sphere_in_water_um2_per_um3": {"400 to 700 nm": 43, "700 to 1350 nm": 5.7}, "mean_interband_ε2_from_800_to_2500_nm": 35}, "structure": {"cell": {"a": 4.31, "b": 30.02, "c": 4.513}, "sites": [["Ba", "4c", 0, 0.1956, 0.25], ["Sr", "4c", 0, 0.9367, 0.25], ["Zn", "4c", 0, 0.3501, 0.25], ["Zn", "4c", 0, 0.5213, 0.25], ["Zn", "4c", 0, 0.607, 0.25]], "relaxed_in": "r²SCAN+rVV10", "starting_structure": "a calculated one from the Alexandria database"}, "ground_state": {"method": "r²SCAN+rVV10", "program": "dft", "energy_above_hull_meV_per_atom": 22, "magnetic_order": "none"}, "notes_on_the_results": {"notes": ["The free electrons' plasma energy is 3.61 eV (3.8 along a, 2.5 along b and 4.3 along c). The plasmon is given for light polarised along c, where the crystal conducts best. With the transitions between bands, the lowest plasmon lies at 9.64 eV, where that polarisation's ε₁ rises through zero and ε₂, with the free electrons' part, is 0.52.", "Up to 8 eV, the mean ε₂ of the transitions between bands has a local peak of 5.4 at 3.7 eV. For light polarised along c, the ε₂ of the transitions between bands is already over 1 at 0.3 eV, the lowest energy that is looked at, so no onset is given. A clear window, in which it stays under 1 just above the plasmon, is looked for only where the plasmon lies under 5 eV.", "At 633 nm, by axis, ε is −6.7 + 8.1i along a, −13 + 9.3i along b and −14 + 9.0i along c. Depending on the polarisation, it reflects 61% along a, 75% along b and 78% along c, a contrast of 16 points by the unrounded values.", "Between 0.5 and 5 eV, a small sphere of it in water absorbs with its most prominent peak at 2.92 eV, where its cross-section for each volume is 90 μm² per μm³ and ε is −3.4 + 2.3i for the polarisation that absorbs most. The sphere's plasmon needs ε₁ near −3.5 and a small ε₂.", "From 4.66 eV to 5.51 eV, ε₁ is negative for one polarisation and positive for another, and that is the widest of several such stretches. But to count as hyperbolic it has to be larger in size than ε₂ in both, and no such range is 0.05 eV wide. Within that stretch it comes nearest at 5.24 eV, where ε is 0.51 + 3.4i along a, −1.5 + 2.6i along b and −1.1 + 2.8i along c."]}, "run_times": {"this_property": ["r²SCAN+rVV10 single point with independent-particle optics (10 atoms, 200 k-points, 160 bands, k·p interpolation between the k-points): 2.8 min on 4 vCPUs (AMD EPYC)."]}}